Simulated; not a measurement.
{"formula": "Rb2ZnCl4", "space_group": "Pnma", "property": "electronic permittivity and Born charges", "method": {"name": "HSE06 perturbation theory, with the ions held, on the structure from r²SCAN+rVV10", "program": "dft", "known_error": "In our tests of HSE06 on 19 crystals without moments, the electronic permittivity was typically 2% from the measured one, and at worst 35% too low."}, "notes": ["The indices and the reflectance, at normal incidence, hold well below the gap and above the vibrations, and the polarisability is by Clausius and Mossotti's relation. A single permittivity is a mean over directions, and the single index and the reflectance follow from the mean electronic permittivity. The principal indices are listed lowest first, and the birefringence is their spread.", "Tensors have x along a and y in the plane of a and b, and a Born tensor is that of the atom at its site's listed position, with a row for each direction of the field. An element's sites are numbered in the structure's order.", "The structure's stability wasn't tested in HSE06.", "The remaining notes are on the crystal's structure and ground state.", "The gap of a halide in r²SCAN+rVV10 is typically 25 to 35% too narrow, by our tests."], "values": {"electronic_permittivity": 2.51, "refractive_index": 1.59, "principal_refractive_indices": [1.575, 1.584, 1.597], "birefringence": 0.022, "reflectance_below_the_gap": 0.051, "electronic_polarisability_Å3_per_formula_unit": 16.4, "electronic_permittivity_tensor": [[2.55, 0, 0], [0, 2.51, 0], [0, 0, 2.48]], "born_charges_e": [{"site": "Rb1", "mean": 1.25, "tensor": [[1.28, 0, 0.01], [0, 1.19, 0], [-0.01, 0, 1.29]]}, {"site": "Rb2", "mean": 1.26, "tensor": [[1.36, 0, -0.01], [0, 1.24, 0], [-0.01, 0, 1.17]]}, {"site": "Zn", "mean": 1.81, "tensor": [[1.89, 0, 0.02], [0, 1.83, 0], [0.03, 0, 1.72]]}, {"site": "Cl1", "mean": -1.07, "tensor": [[-1.55, 0, 0.01], [0, -0.82, 0], [0.01, 0, -0.84]]}, {"site": "Cl2", "mean": -1.09, "tensor": [[-0.96, 0, -0.18], [0, -0.87, 0], [-0.21, 0, -1.43]]}, {"site": "Cl3", "mean": -1.08, "tensor": [[-1.01, 0.14, 0.11], [0.2, -1.29, -0.27], [0.09, -0.26, -0.96]]}]}, "structure": {"cell": {"a": 9.23, "b": 7.092, "c": 12.513}, "sites": [["Rb", "4c", 0.0201, 0.25, 0.1743], ["Rb", "4c", 0.3726, 0.25, 0.9128], ["Zn", "4c", 0.2737, 0.25, 0.5763], ["Cl", "4c", 0.0161, 0.25, 0.9088], ["Cl", "4c", 0.1853, 0.25, 0.4074], ["Cl", "8d", 0.1757, 0.506, 0.6541]], "relaxed_in": "r²SCAN+rVV10", "starting_structure": "a calculated one from the Materials Project"}, "ground_state": {"method": "r²SCAN+rVV10", "program": "dft", "energy_above_hull_meV_per_atom": 0, "magnetic_order": "none"}, "run_times": {"this_property": ["HSE06 single point (28 atoms, 4 k-points): 20 s on 16 vCPUs (AMD EPYC).", "HSE06 DFPT permittivity and Born charges with their ground state (28 atoms, 4 k-points, further k-points of its own for the field's response): 83 s on 32 vCPUs (AMD EPYC).", "Together these used 50 vCPU-minutes."]}}